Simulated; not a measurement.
{"formula": "HfTi2Ge", "space_group": "Cmcm", "property": "altermagnetism and spin splitting", "method": {"name": "r²SCAN", "program": "dft", "known_error": "Its classing of a given order agreed with a second analysis for all 137 antiferromagnets in our tests, so it is as sure as the calculated order and structure."}, "notes": ["In the calculated order, spins are parallel out to 2.70 Å, and opposed in all of the Ti1–Ti1 pairs at 2.93 Å and in all of the Ti1–Ti2 pairs at 2.96 Å. An element's sites are numbered as they come in the structure. The real crystal's pattern can be another.", "The values leave out spin–orbit coupling."], "caution": "The crystal's structure or ground state is in some doubt; see the notes after the results.", "values": {"is_altermagnet": false, "largest_spin_moment_within_a_sphere_μB": 0.62}, "structure": {"cell": {"a": 3.831, "b": 19.346, "c": 3.819}, "sites": [["Hf", "4c", 0, 0.1966, 0.25], ["Ti", "4c", 0, 0.5574, 0.25], ["Ti", "4c", 0, 0.941, 0.25], ["Ge", "4c", 0, 0.3397, 0.25]], "relaxed_in": "r²SCAN", "starting_structure": "a calculated one from the Alexandria database"}, "ground_state": {"method": "r²SCAN", "program": "dft", "energy_above_hull_meV_per_atom": 4, "magnetic_order": "antiferromagnetic"}, "notes_on_the_results": {"notes": ["It isn't an altermagnet, since a translation takes one spin's atoms to the other's, which makes the two spins' bands the same at every k-point. None of the orders that were searched is one.", "The remaining notes are on the crystal's structure and ground state.", "Only some starts reach its moments, and DFT often gives such a metal moments that the real one lacks, so this one's may not be real."]}}